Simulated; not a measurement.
{"formula": "AgBr", "space_group": "Fm-3m", "property": "Bader charges", "method": {"name": "r²SCAN, with Bader's analysis of the density", "program": "our DFT code", "known_error": "In our tests on over 100 crystals, our DFT code's and VASP's mean charges of an element differed by 0.01 e in the median, and by about 0.3 e at most, in perchlorates, where our DFT code's match a calculation with all the electrons."}, "notes": ["A Bader charge is not an oxidation state: in a salt it's usually smaller, and in an alloy it also counts how the atoms share the space.", "Our own script averages the atoms' charges, and gives any maximum of the density on a bond between two like atoms of a non-metal or metalloid to those atoms.", "The remaining notes are on the crystal's structure and ground state.", "r²SCAN puts Cu's and Ag's filled d levels too high, so such a compound's gap is typically 1 to 2 eV too narrow, and can close."], "values": {"mean_charges_e": {"Ag": 0.54, "Br": -0.54}, "mean_basin_volumes_Å3": {"Ag": 20.1, "Br": 28.3}}, "structure": {"cell": {"a": 5.785}, "sites": [["Ag", "4a", 0, 0, 0], ["Br", "4b", 0.5, 0.5, 0.5]], "relaxed_in": "r²SCAN", "starting_structure": "a calculated one from the Materials Project"}, "ground_state": {"method": "r²SCAN", "program": "our DFT code", "energy_above_hull_meV_per_atom": 0, "magnetic_order": "none"}, "notes_on_the_results": {"notes": ["The remaining notes are on the crystal's structure and ground state.", "The crystal's relaxation began in space group P2_1/m with 4 atoms in the primitive cell, and ended within 0.03 Å of the higher symmetry of space group Fm-3m."]}, "run_times": {"this_property": ["Our DFT code, r²SCAN single point with Bader charges (2 atoms, 9×9×9 k-mesh): 3 s on 4 vCPUs (AMD EPYC)."]}}